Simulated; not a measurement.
{"formula": "TiVGeC", "space_group": "P6_3mc", "property": "plasma frequency and Fermi velocity", "method": {"name": "r²SCAN", "program": "The DFT code and BoltzTraP2 26.3.1", "known_error": "In our tests on 28 metals, its plasma frequencies missed the measured ones by 13% in the median and were mostly too high, most of all in the magnets Fe and FeSn, at 1.7 and 2.6 times the measured."}, "notes": ["BoltzTraP2 interpolated the bands from 455 irreducible k-points. The sums over the Fermi surface are at 300 K, without spin–orbit coupling. The plasma frequency is Drude's, unscreened. All electrons are taken to have one mean free path λ, which isn't calculated. Correlations that make electrons heavier are left out.", "These are the figures of the magnetic order that is given, and can change much with that order."], "caution": "The crystal's structure or ground state is in some doubt; see the notes after the results.", "structure": {"cell": {"a": 3.031, "c": 12.557}, "sites": [["Ti", "2b", "1/3", "2/3", 0], ["V", "2b", "1/3", "2/3", 0.3216], ["Ge", "2b", "1/3", "2/3", 0.6657], ["C", "2a", 0, 0, 0.4064]], "relaxed_in": "r²SCAN", "starting_structure": "a calculated one from the Open Quantum Materials Database"}, "values": {"plasma_frequency_eV": 4.43, "rms_fermi_velocity_1e5_m_per_s": 4.66, "resistivity_times_mean_free_path_1e-16_ohm_m2": 12.7, "lowest_plasma_frequency_eV": 3.96, "highest_plasma_frequency_eV": 4.64, "resistivity_times_mean_free_path_along_best_axis_1e-16_ohm_m2": 11.5, "resistivity_times_mean_free_path_along_worst_axis_1e-16_ohm_m2": 16.2, "spin_polarisation_of_current_percent": -19}, "ground_state": {"method": "r²SCAN", "program": "dft", "energy_above_hull_meV_per_atom": 11, "magnetic_order": "ferromagnetic", "kind_of_order_is_decided_in_this_method": false}, "notes_on_the_results": {"notes": ["The plasma frequency is 4.64 eV in the ab plane and 3.96 along c, with a root mean square of 4.43.", "The resistivity times λ is 11.5 × 10⁻¹⁶ Ω m² in the ab plane and 16.2 along c, with a harmonic mean of 12.7.", "The mean plasma frequency is 2.81 eV for the majority spin and 3.42 eV for the minority spin, which add in squares. In these sums the two spins have 0.22 and 0.22 states per eV and atom, with root-mean-square velocities of 4.19 and 5.09 × 10⁵ m/s. With one relaxation time, the current's spin polarisation is 19%, in favour of the minority spin.", "The remaining notes are on the crystal's structure and ground state.", "The magnetic order is undecided, since the lowest states are too close to rank with confidence. DFT often gives a metal weak moments that the real one lacks, so this one's may not be real."]}, "run_times": {"this_property": ["r²SCAN single point with band energies, 5 runs (8 atoms, 1,024 k-points, spin-polarised): from 13 s (bands at 81 k-points) to 23 s (bands at 320 k-points) on 16 vCPUs (AMD EPYC), summing to 97 s.", "BoltzTraP2, band interpolation and Boltzmann transport, 3 runs (8 atoms, 15 bands): from 11 s (81 irreducible k-points) to 15 s (455 irreducible k-points) on 4 vCPUs (AMD EPYC), summing to 38 s.", "Together these used 28 vCPU-minutes."]}}